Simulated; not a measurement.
{"formula": "Nb2MoB6", "space_group": "P6/mmm", "property": "orbital make-up of the electronic states", "method": {"name": "r²SCAN, with Löwdin's projections of the states", "program": "our DFT code", "known_error": "In our tests on 61 crystals, our DFT code and VASP agreed within 0.05 eV on a centre and 1 point on a share nine times in ten, but another choice of orbitals often changes a share by 10 to 60% of itself, and typically moves a centre by 0.1 eV, or by 0.3 for an early metal's d and 0.7 for a metal's p."}, "notes": ["Our DFT code projects the states on free atoms' orbitals, made orthogonal by Löwdin's method, and our own script averages over energy, so counts and shares are approximate.", "A shell's centre is the mean energy of the middle 80% of its filled states, over all its element's atoms, and its marks are the means around their 10% and 90% points. Its count includes its share of the bonds, so a formally empty shell has one too.", "Energies are from the Fermi level, and states are counted down to −17 eV. A shell may have gaps between its marks, so its centre is a mean and needn't be a level. Weight in a distant band can pull a mark far out, and the centre too.", "Densities of states are of both spins, and are converged to about 5%, except beside narrow peaks and in dips. Those at the Fermi level are averaged over about 0.1 eV, so beside a steep edge they take in its tail.", "The rest of the states lies in shells that aren't named, such as most elements' outer s, or in no orbital, as between the atoms. Most metals' empty p shells aren't projected on, so their neighbours' counts and shares take in part of that weight."], "caution": "The crystal's structure or ground state is in some doubt; see the notes after the results.", "structure": {"cell": {"a": 5.314, "c": 3.343}, "sites": [["Nb", "2c", "1/3", "2/3", 0], ["Mo", "1a", 0, 0, 0], ["B", "6k", 0.3316, 0, 0.5]], "relaxed_in": "r²SCAN", "starting_structure": "a calculated one from the Alexandria database"}, "values": {"filled_shells": {"Nb 4d": {"electrons_per_atom": 4.1, "centre_eV": -4.57, "lower_mark_eV": -10.0, "upper_mark_eV": -0.8}, "Mo 4d": {"electrons_per_atom": 5.1, "centre_eV": -3.89, "lower_mark_eV": -8.9, "upper_mark_eV": -0.4}, "B 2p": {"electrons_per_atom": 2.5, "centre_eV": -6.28, "lower_mark_eV": -10.9, "upper_mark_eV": -3.2}}, "states_at_the_fermi_level_per_eV_per_atom": 0.32, "mean_states_per_eV_per_atom_in_ranges_from_the_fermi_level": {"−1.5 to 0 eV": 0.27, "−0.3 to 0 eV": 0.35, "0 to 0.3 eV": 0.34, "0 to 1.5 eV": 0.41}, "shares_at_the_fermi_level_percent": {"Nb 4d": 41, "Mo 4d": 35, "B 2p": 21, "the rest": 3}, "states_at_the_fermi_level_per_eV_per_atom_of_its_element": {"Nb 4d": 0.6, "Mo 4d": 1.02, "B 2p": 0.1}}, "ground_state": {"method": "r²SCAN", "program": "our DFT code", "energy_above_hull_meV_per_atom": 70, "magnetic_order": "antiferromagnetic", "kind_of_order_is_decided_in_this_method": false}, "notes_on_the_results": {"notes": ["Within 1.5 eV of the Fermi level the density of states, per eV and atom and averaged over about 0.1 eV, is highest (0.51) at the upper end of that range. Within 1.5 eV of the Fermi level it is lowest (0.16) at the lower end of that range.", "The remaining notes are on the crystal's structure and ground state.", "The magnetic order is undecided, since the lowest states are too close to rank with confidence. DFT often gives a metal weak moments that the real one lacks, so this one's may not be real."]}, "run_times": {"this_property": ["Our DFT code, r²SCAN single point with density of states (18 atoms, 308 k-points, 1,820-point k-mesh for the density of states, spin-polarised): 43 s on 16 vCPUs (AMD EPYC)."]}}